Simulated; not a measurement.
{"formula": "La4FeRu3As4O4", "space_group": "P-4m2", "property": "orbital make-up of the electronic states", "method": {"name": "r²SCAN, with Löwdin's projections of the states", "program": "our DFT code", "known_error": "In our tests on 61 crystals, our DFT code and VASP agreed within 0.05 eV on a centre and 1 point on a share nine times in ten, but another choice of orbitals often changes a share by 10 to 60% of itself, and typically moves a centre by 0.1 eV, or by 0.3 for an early metal's d and 0.7 for a metal's p."}, "notes": ["Our DFT code projects the states on free atoms' orbitals, made orthogonal by Löwdin's method, and our own script averages over energy, so counts and shares are approximate.", "A shell's centre is the mean energy of the middle 80% of its filled states, over all its element's atoms, and its marks are the means around their 10% and 90% points. Its count includes its share of the bonds, so a formally empty shell has one too.", "What a shell has below the lowest energy that is counted, as in the 2s bands of N, O and F, is left out, so its count can be short.", "Energies are from the Fermi level, and states are counted down to −12 eV, or −17 for As 4s. A shell may have gaps between its marks, so its centre is a mean and needn't be a level. Weight in a distant band can pull a mark far out, and the centre too.", "Densities of states are of both spins, and are converged to about 5%, except beside narrow peaks and in dips. Those at the Fermi level are averaged over about 0.1 eV, so beside a steep edge they take in its tail.", "The rest of the states lies in shells that aren't named, such as most elements' outer s, or in no orbital, as between the atoms. Most metals' empty p shells aren't projected on, so their neighbours' counts and shares take in part of that weight.", "The d shell of La is wide enough to take in part of the neighbours' states, so its weight in the filled states and at the Fermi level can be too high.", "The f shell of La is empty in the free atom, so its count is mixed in from other states, and its weight in the filled states and at the Fermi level depends much on the projection.", "The remaining notes are on the crystal's structure and ground state.", "r²SCAN can give a metal moments that are too large, or that the real one lacks, and can choose the wrong order."], "values": {"filled_shells": {"La 5d": {"electrons_per_atom": 1.4, "centre_eV": -4.23, "lower_mark_eV": -6.1, "upper_mark_eV": -1.7}, "La 4f": {"electrons_per_atom": 0.2, "centre_eV": -3.38, "lower_mark_eV": -4.7, "upper_mark_eV": -1.0}, "Fe 3d": {"electrons_per_atom": 6.7, "centre_eV": -2.76, "lower_mark_eV": -4.7, "upper_mark_eV": -0.6}, "Ru 4d": {"electrons_per_atom": 7.5, "centre_eV": -2.41, "lower_mark_eV": -5.0, "upper_mark_eV": -0.6}, "As 4s": {"electrons_per_atom": 1.6, "centre_eV": -11.65, "lower_mark_eV": -12.2, "upper_mark_eV": -8.1}, "As 4p": {"electrons_per_atom": 3.6, "centre_eV": -3.84, "lower_mark_eV": -5.4, "upper_mark_eV": -1.5}, "O 2p": {"electrons_per_atom": 4.7, "centre_eV": -4.07, "lower_mark_eV": -4.9, "upper_mark_eV": -3.1}}, "states_at_the_fermi_level_per_eV_per_atom": 0.15, "mean_states_per_eV_per_atom_in_ranges_from_the_fermi_level": {"−1.5 to 0 eV": 0.55, "−0.3 to 0 eV": 0.24, "0 to 0.3 eV": 0.13, "0 to 1.5 eV": 0.34}, "shares_at_the_fermi_level_percent": {"Ru 4d": 61, "As 4p": 13, "Fe 3d": 11, "La 5d": 7, "La 4f": 1, "O 2p": 1, "the rest": 4}, "states_at_the_fermi_level_per_eV_per_atom_of_its_element": {"La 5d": 0.044, "La 4f": 0.009, "Fe 3d": 0.26, "Ru 4d": 0.49, "As 4s": 0.002, "As 4p": 0.081, "O 2p": 0.007}}, "structure": {"cell": {"a": 4.103, "c": 17.284}, "sites": [["La", "2g", 0, 0.5, 0.182], ["La", "2g", 0, 0.5, 0.6782], ["Fe", "1a", 0, 0, 0], ["Ru", "1b", 0.5, 0.5, 0], ["Ru", "1c", 0.5, 0.5, 0.5], ["Ru", "1d", 0, 0, 0.5], ["As", "2g", 0, 0.5, 0.4258], ["As", "2g", 0, 0.5, 0.9247], ["O", "2e", 0, 0, 0.2514], ["O", "2f", 0.5, 0.5, 0.2506]], "relaxed_in": "r²SCAN", "starting_structure": "a calculated one from the Alexandria database"}, "ground_state": {"method": "r²SCAN", "program": "our DFT code", "energy_above_hull_meV_per_atom": 20, "magnetic_order": "antiferromagnetic"}, "notes_on_the_results": {"notes": ["Within 1.5 eV of the Fermi level the density of states, per eV and atom and averaged over about 0.1 eV, is highest (0.89) at −0.65 eV. It stays above half of that from −1.63 to −0.43 eV, which reaches beyond those 1.5 eV. Within 1.5 eV of the Fermi level it is lowest (0.12) at +0.05 eV."]}, "run_times": {"this_property": ["Our DFT code, r²SCAN single point with density of states (32 atoms, 108 k-points, 576-point k-mesh for the density of states, spin-polarised): 17 min on 16 vCPUs (Intel Xeon)."]}}